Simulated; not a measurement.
{"formula": "GaPO4", "space_group": "P3_121", "property": "shifts of the vibrations at Γ with pressure", "method": {"name": "harmonic modes at Γ, from force constants by perturbation theory in r²SCAN, in cells with 2% less and more volume, with the shape and atoms relaxed", "program": "The DFT code, with our own scripts for the modes and their slopes", "known_error": "In our tests on 14 insulators without moments, half of 62 measured slopes, all under 10 cm⁻¹ per GPa, were met within 0.4, and nine in ten within 1.1."}, "notes": ["A Grüneisen parameter is −d ln ν/d ln V, and a slope is that times the frequency over the bulk modulus, both at zero pressure and 0 K.", "In our tests, two codes' Grüneisen parameters differed by up to 0.15 for lines above 170 cm⁻¹, and mostly by up to 0.4 for those from 90 to 150, and none under 90 was compared. For a line near 90 cm⁻¹ that pressure softens fast, they were −5.9 and −4.4.", "Polar modes are taken at their transverse frequencies.", "The remaining notes are on the crystal's structure and ground state.", "The gap in r²SCAN is typically 20 to 30% too narrow, by our tests."], "structure": {"cell": {"a": 4.904, "c": 11.082}, "sites": [["Ga", "3a", 0.4561, 0, "1/3"], ["P", "3b", 0.4559, 0, "5/6"], ["O", "6c", 0.0886, 0.6808, 0.2746], ["O", "6c", 0.1343, 0.7259, 0.7951]], "relaxed_in": "r²SCAN", "starting_structure": "a measured one from the Crystallography Open Database"}, "values": {"highest_mode_slope_cm-1_per_GPa": 1.7, "highest_mode_gruneisen_parameter": 0.06, "least_gruneisen_parameter_of_modes_from_50_cm-1": -0.3, "modes": [{"frequency_cm-1": 53, "symmetry": "A2", "allowed_in": "infrared", "gruneisen_parameter": 1.3, "slope_cm-1_per_GPa": 1.7, "kinetic_energy_and_motion": "O 46%, Ga 39%, P 15%"}, {"frequency_cm-1": 97, "symmetry": "E", "allowed_in": "Raman and infrared", "gruneisen_parameter": -0.2, "slope_cm-1_per_GPa": -0.6, "kinetic_energy_and_motion": "O 45%, Ga 35%, P 19%; shifts PO₄ groups"}, {"frequency_cm-1": 116, "symmetry": "E", "allowed_in": "Raman and infrared", "gruneisen_parameter": 0.9, "slope_cm-1_per_GPa": 2.6, "kinetic_energy_and_motion": "O 82%, Ga 17%; turns PO₄ groups"}, {"frequency_cm-1": 128, "symmetry": "A2", "allowed_in": "infrared", "gruneisen_parameter": 1.3, "slope_cm-1_per_GPa": 4.2, "kinetic_energy_and_motion": "O 81%, Ga 18%; turns PO₄ groups"}, {"frequency_cm-1": 143, "symmetry": "E", "allowed_in": "Raman and infrared", "gruneisen_parameter": 1.6, "slope_cm-1_per_GPa": 5.6, "kinetic_energy_and_motion": "O 65%, Ga 24%"}, {"frequency_cm-1": 144, "symmetry": "A1", "allowed_in": "Raman", "gruneisen_parameter": -0.3, "slope_cm-1_per_GPa": -0.9, "kinetic_energy_and_motion": "O 67%, P 29%; shifts PO₄ groups"}, {"frequency_cm-1": 184, "symmetry": "A1", "allowed_in": "Raman", "gruneisen_parameter": 0.2, "slope_cm-1_per_GPa": 0.9, "kinetic_energy_and_motion": "Ga 82%, O 18%"}, {"frequency_cm-1": 185, "symmetry": "E", "allowed_in": "Raman and infrared", "gruneisen_parameter": 1.12, "slope_cm-1_per_GPa": 5.1, "kinetic_energy_and_motion": "O 80%; turns PO₄ groups"}, {"frequency_cm-1": 205, "symmetry": "A2", "allowed_in": "infrared", "gruneisen_parameter": 0.29, "slope_cm-1_per_GPa": 1.5, "kinetic_energy_and_motion": "O 72%, Ga 24%"}, {"frequency_cm-1": 234, "symmetry": "E", "allowed_in": "Raman and infrared", "gruneisen_parameter": -0.05, "slope_cm-1_per_GPa": -0.3, "kinetic_energy_and_motion": "Ga 68%, O 30%"}, {"frequency_cm-1": 293, "symmetry": "A1", "allowed_in": "Raman", "gruneisen_parameter": 1.54, "slope_cm-1_per_GPa": 11.1, "kinetic_energy_and_motion": "O 96%"}, {"frequency_cm-1": 298, "symmetry": "E", "allowed_in": "Raman and infrared", "gruneisen_parameter": 0.88, "slope_cm-1_per_GPa": 6.4, "kinetic_energy_and_motion": "O 82%, Ga 15%"}, {"frequency_cm-1": 362, "symmetry": "E", "allowed_in": "Raman and infrared", "gruneisen_parameter": 0.1, "slope_cm-1_per_GPa": 0.9, "kinetic_energy_and_motion": "O 56%, Ga 31%"}, {"frequency_cm-1": 370, "symmetry": "A2", "allowed_in": "infrared", "gruneisen_parameter": 0.33, "slope_cm-1_per_GPa": 3.0, "kinetic_energy_and_motion": "O 51%, Ga 33%, P 16%"}, {"frequency_cm-1": 401, "symmetry": "E", "allowed_in": "Raman and infrared", "gruneisen_parameter": 0.44, "slope_cm-1_per_GPa": 4.4, "kinetic_energy_and_motion": "O 77%, P 19%"}, {"frequency_cm-1": 420, "symmetry": "A2", "allowed_in": "infrared", "gruneisen_parameter": 0.44, "slope_cm-1_per_GPa": 4.5, "kinetic_energy_and_motion": "O 64%, Ga 25%"}, {"frequency_cm-1": 425, "symmetry": "A1", "allowed_in": "Raman", "gruneisen_parameter": 0.43, "slope_cm-1_per_GPa": 4.5, "kinetic_energy_and_motion": "O 94%; bends PO₄ groups"}, {"frequency_cm-1": 452, "symmetry": "E", "allowed_in": "Raman and infrared", "gruneisen_parameter": 0.55, "slope_cm-1_per_GPa": 6.1, "kinetic_energy_and_motion": "O 82%; bends PO₄ groups"}, {"frequency_cm-1": 455, "symmetry": "A1", "allowed_in": "Raman", "gruneisen_parameter": 0.67, "slope_cm-1_per_GPa": 7.5, "kinetic_energy_and_motion": "O 94%; bends PO₄ groups"}, {"frequency_cm-1": 468, "symmetry": "E", "allowed_in": "Raman and infrared", "gruneisen_parameter": 0.72, "slope_cm-1_per_GPa": 8.3, "kinetic_energy_and_motion": "O 75%, Ga 22%"}, {"frequency_cm-1": 598, "symmetry": "E", "allowed_in": "Raman and infrared", "gruneisen_parameter": 0.37, "slope_cm-1_per_GPa": 5.4, "kinetic_energy_and_motion": "O 59%, P 34%; bends PO₄ groups"}, {"frequency_cm-1": 600, "symmetry": "A2", "allowed_in": "infrared", "gruneisen_parameter": 0.32, "slope_cm-1_per_GPa": 4.7, "kinetic_energy_and_motion": "O 57%, P 33%; bends PO₄ groups"}, {"frequency_cm-1": 648, "symmetry": "A2", "allowed_in": "infrared", "gruneisen_parameter": 0.51, "slope_cm-1_per_GPa": 8.1, "kinetic_energy_and_motion": "O 61%, P 31%; bends PO₄ groups"}, {"frequency_cm-1": 656, "symmetry": "A1", "allowed_in": "Raman", "gruneisen_parameter": 0.3, "slope_cm-1_per_GPa": 4.9, "kinetic_energy_and_motion": "O 63%, P 29%; bends PO₄ groups"}, {"frequency_cm-1": 658, "symmetry": "E", "allowed_in": "Raman and infrared", "gruneisen_parameter": 0.54, "slope_cm-1_per_GPa": 8.7, "kinetic_energy_and_motion": "O 71%, P 24%; bends PO₄ groups"}, {"frequency_cm-1": 670, "symmetry": "E", "allowed_in": "Raman and infrared", "gruneisen_parameter": 0.33, "slope_cm-1_per_GPa": 5.3, "kinetic_energy_and_motion": "O 64%, P 26%; bends PO₄ groups"}, {"frequency_cm-1": 1040, "symmetry": "A2", "allowed_in": "infrared", "gruneisen_parameter": -0.01, "slope_cm-1_per_GPa": -0.2, "kinetic_energy_and_motion": "O 64%, P 36%; stretches P–O antisymmetrically"}, {"frequency_cm-1": 1043, "symmetry": "E", "allowed_in": "Raman and infrared", "gruneisen_parameter": 0.0, "slope_cm-1_per_GPa": 0.1, "kinetic_energy_and_motion": "O 73%, P 27%; stretches P–O antisymmetrically"}, {"frequency_cm-1": 1053, "symmetry": "A1", "allowed_in": "Raman", "gruneisen_parameter": 0.11, "slope_cm-1_per_GPa": 2.8, "kinetic_energy_and_motion": "O 71%, P 29%; stretches P–O antisymmetrically"}, {"frequency_cm-1": 1054, "symmetry": "E", "allowed_in": "Raman and infrared", "gruneisen_parameter": 0.03, "slope_cm-1_per_GPa": 0.7, "kinetic_energy_and_motion": "O 78%, P 22%; stretches P–O"}, {"frequency_cm-1": 1057, "symmetry": "A1", "allowed_in": "Raman", "gruneisen_parameter": -0.07, "slope_cm-1_per_GPa": -1.8, "kinetic_energy_and_motion": "O 97%; stretches P–O"}, {"frequency_cm-1": 1063, "symmetry": "A2", "allowed_in": "infrared", "gruneisen_parameter": 0.15, "slope_cm-1_per_GPa": 3.9, "kinetic_energy_and_motion": "O 65%, P 34%; stretches P–O antisymmetrically"}, {"frequency_cm-1": 1064, "symmetry": "E", "allowed_in": "Raman and infrared", "gruneisen_parameter": 0.06, "slope_cm-1_per_GPa": 1.6, "kinetic_energy_and_motion": "O 78%, P 21%; stretches P–O"}, {"frequency_cm-1": 1187, "symmetry": "E", "allowed_in": "Raman and infrared", "gruneisen_parameter": 0.06, "slope_cm-1_per_GPa": 1.7, "kinetic_energy_and_motion": "O 64%, P 36%; stretches P–O antisymmetrically"}], "bulk_modulus_GPa": 41, "percent_change_of_axes_for_1_percent_of_volume": {"a": 0.4, "c": 0.19}}, "ground_state": {"method": "r²SCAN", "program": "dft", "energy_above_hull_meV_per_atom": 0, "magnetic_order": "none"}, "notes_on_the_results": {"notes": ["A separate calculation of its harmonic spectrum, by frozen waves, found no imaginary mode at its own wavevectors."]}, "run_times": {"this_property": ["r²SCAN relaxation in a fixed cell, 5 runs (18 atoms, 243 k-points): from 10 s (2 steps) to 22 s (5 steps) on 16 vCPUs (AMD EPYC), summing to 79 s.", "r²SCAN DFPT Γ-point phonons with their ground state, 3 runs (18 atoms, 50 k-points): 24 to 31 s each on 16 vCPUs (AMD EPYC), summing to 82 s.", "Together these used 43 vCPU-minutes."]}}